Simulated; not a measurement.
{"formula": "LuGaO3", "space_group": "P6_3cm", "property": "Seebeck coefficient against doping and temperature", "of": {"carriers": "electrons"}, "method": {"name": "Boltzmann equation at a constant relaxation time, on r²SCAN's bands with spin–orbit coupling", "program": "The DFT code and BoltzTraP2 26.3.1", "known_error": "In our only tests with gaps over 1 eV in r²SCAN, on three oxides and TiCoSb, whose gaps reach 2.2 eV, it fell short of all 14 measured coefficients, typically by a third. Our checks add no k-points between the lines that a note describes, so a value can occasionally be off by several times what they show, above all where many bands cross near an edge, as in a supercell."}, "notes": ["Each mass is that of one parabolic band with as many electrons and the same conductivity or Seebeck coefficient.", "The values without an axis are for grains of all orientations side by side.", "While one sign of carrier conducts, the coefficient depends on how the relaxation time changes with energy, and not on its length. The second set of values has scattering in proportion to the density of states, which in doped crystals missed measurements by more, nearly always falling short, and sometimes had the wrong sign.", "The highest power factor is sought among the dopings of 10¹⁷ to 10²¹ per cm³ that give the coefficient the carriers' own sign, and leave the Fermi level within 0.5 eV of the gap.", "Doping only moves the Fermi level in the static crystal's bands, which is crude at 10²¹ per cm³. Phonon drag and polarons are left out, and whether the crystal can be so doped or so heated isn't calculated.", "The remaining notes are on the crystal's structure and ground state.", "The gap in r²SCAN is typically 20 to 30% too narrow, by our tests."], "values": {"net_doping_per_cm3": [1e+18, 1e+19, 1e+20, 1e+21], "seebeck_coefficient_microvolt_per_K": {"300 K": [-366, -179, -53, null], "600 K": [-457, -263, -100, null], "900 K": [-510, -315, -137, null]}, "seebeck_coefficient_with_scattering_by_density_of_states_microvolt_per_K": {"300 K": [-319, -139, -32, null], "600 K": [-408, -216, -65, null], "900 K": [-459, -264, -94, null]}, "seebeck_coefficient_by_axis_microvolt_per_K": {"a": {"300 K": [-366, -179, -53, null], "600 K": [-457, -264, -100, null], "900 K": [-512, -316, -138, null]}, "c": {"300 K": [-365, null, null, null], "600 K": [-455, -261, -98, null], "900 K": [-508, -312, -135, null]}}, "conductivity_over_relaxation_time_1e18_per_ohm_m_s": {"300 K": [0.075, 0.74, 6.9, null], "600 K": [0.072, 0.71, 6.7, null], "900 K": [0.069, 0.69, 6.6, null]}, "conductivity_over_relaxation_time_by_axis_1e18_per_ohm_m_s": {"a": {"300 K": [0.077, 0.76, 7.2, null], "600 K": [0.074, 0.74, 7.0, null], "900 K": [0.072, 0.72, 6.9, null]}, "c": {"300 K": [0.069, null, null, null], "600 K": [0.066, 0.66, 6.1, null], "900 K": [0.063, 0.63, 5.9, null]}}, "fermi_level_above_the_conduction_band_bottom_eV": {"300 K": [-0.04, 0.03, 0.2, null], "600 K": [-0.14, -0.02, 0.19, null], "900 K": [-0.27, -0.08, 0.17, null]}, "conductivity_mass_in_electron_masses": {"300 K": [0.38, 0.38, 0.41, null], "600 K": [0.39, 0.4, 0.42, null], "900 K": [0.41, 0.41, 0.43, null]}, "seebeck_mass_in_electron_masses": {"300 K": [0.37, 0.37, 0.38, null], "600 K": [0.38, 0.38, 0.39, null], "900 K": [0.38, 0.38, 0.39, null]}, "highest_power_factor_over_relaxation_time_1e10_W_per_m_K2_s": {"300 K": 2.5, "600 K": 7.0, "900 K": 12}, "doping_at_that_power_factor_per_cm3": {"300 K": 2e+19, "600 K": 6e+19, "900 K": 1e+20}, "seebeck_coefficient_at_that_power_factor_microvolt_per_K": {"300 K": -134, "600 K": -134, "900 K": -137}, "gap_of_these_bands_eV": 3.12}, "structure": {"cell": {"a": 5.933, "c": 11.615}, "sites": [["Lu", "2a", 0, 0, 0], ["Lu", "4b", "1/3", "2/3", 0.0426], ["Ga", "6c", 0.3342, 0, 0.2751], ["O", "2a", 0, 0, 0.2988], ["O", "4b", "1/3", "2/3", 0.2552], ["O", "6c", 0.3048, 0, 0.112], ["O", "6c", 0.3615, 0, 0.4369]], "relaxed_in": "r²SCAN", "starting_structure": "a calculated one from the Materials Project"}, "ground_state": {"method": "r²SCAN", "program": "dft", "energy_above_hull_meV_per_atom": 12, "magnetic_order": "none"}, "notes_on_the_results": {"notes": ["The bands have a gap of 3.12 eV, against a gap of 3.35 eV without spin–orbit coupling.", "Within 0.3 eV of their bottom, the conduction bands have minima at Γ (one valley).", "The sums count the calculated bands' states within 1.2 eV of the band edges, with BoltzTraP2's limit on the Fermi function's argument (fd._FD_XMAX) set to 60. For the second set, our script finds the mean squared velocity at each energy in bins of 0.005 meV, on up to eight randomly shifted k-meshes.", "BoltzTraP2 interpolated the bands from 81 k-points that symmetry leaves distinct, and misses further points near the edges by about 2 meV. The crystal's lattice planes lie up to 11.6 Å apart, so each k-point near a band edge was put on a line of 16 across the zone, at right angles to those planes. As a check, the sums were repeated with lines of half as many, and with a Fourier series that is smoother from one line to the next, each time with other random shifts. That changes the given tables of Seebeck coefficients and conductivities by 5% or less, with a coefficient's size taken as at least 86 μV/K and at most 500. Any that it changes by over 5%, or doesn't give, is null, as is an axis's coefficient wherever its conductivity is. So is any mass or power factor that rests on one, or itself changes by over 10%, or whose best doping isn't settled.", "A Seebeck coefficient is also null where the Fermi level would lie over 0.5 eV beyond the gap, which wasn't calculated."]}, "run_times": {"this_property": ["r²SCAN+SOC single point with band energies (30 atoms, 32 k-points, bands at 24 k-points): 3.6 min on 4 vCPUs (Intel Xeon Platinum 8488C).", "r²SCAN+SOC single point with band energies (30 atoms, 32 k-points, bands at 27 k-points): 39 s on 16 vCPUs (AMD EPYC).", "r²SCAN+SOC single point with band energies (30 atoms, 32 k-points, bands at 56 k-points): 5.8 min on 16 vCPUs (Intel Xeon).", "BoltzTraP2, band interpolation and Boltzmann transport, 3 runs (30 atoms, 70 bands): from 89 s (45 irreducible k-points) to 1.8 min (81 irreducible k-points) on 4 vCPUs (AMD EPYC), summing to 4.9 min.", "BoltzTraP2, band interpolation and search for valleys (30 atoms, 70 bands, 31 irreducible k-points): 2 s on 4 vCPUs (AMD EPYC).", "Together these used 2.3 vCPU-hours."]}}